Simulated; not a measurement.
{"formula": "HfS2", "space_group": "R-3m", "property": "phonon spectrum", "method": {"name": "harmonic phonons by finite displacements in r²SCAN+rVV10", "program": "Our DFT code for the forces and phonopy 4.13 for the interpolation, with our own scripts for the force constants and sums", "known_error": "In our tests of r²SCAN on insulators without moments, the highest optical frequency at Γ, without any longitudinal shift, was typically 1.3% from the measured one (91 crystals) and the entropy at 298 K 1.2% (62), with nine in ten within about 6 and 4%, but one soft polar mode was 30% too low."}, "notes": ["The force constants are from frozen waves at 8 distinct wavevectors, on a superlattice that is at least 14 Å across.", "The LO–TO splitting is from Born charges and ε∞ found by perturbation theory in our DFT code with r²SCAN.", "The sums over the modes are given whether or not the crystal survives to each temperature, and leave out anharmonicity and thermal expansion.", "An instability between the calculated wavevectors could be missed, as could a weak one to a uniform strain.", "The Debye temperature is that of a Debye spectrum with the same mean frequency, and can lie far from the usual one, which rests on the sound waves.", "The dispersion's lines are in the reciprocal axes of the conventional cell, and run from Γ up to the wave that doubles the primitive cell. A point with * is interpolated, which is least sure for the lowest branches, and can make a real mode imaginary. At ζ = 0 the longitudinal modes have their shift for that direction.", "Wavevectors q are in the reciprocal axes of the conventional cell.", "The values leave out spin–orbit coupling.", "The remaining notes are on the crystal's structure and ground state.", "The gap in r²SCAN+rVV10 is typically 20 to 30% too narrow, by our tests."], "caution": "The crystal's structure or ground state is in some doubt; see the notes after the results.", "values": {"has_imaginary_modes": false, "highest_frequency_cm-1": 340, "optical_frequencies_at_gamma_cm-1": [156, 156, 263, 263, 308, 334], "frequencies_at_zone_boundary_cm-1": {"q = (0, 0, 3/2)": [15, 15, 43, 160, 160, 262, 262, 327, 333], "q = (0, 1/2, 1)": [55, 81, 152, 216, 251, 262, 280, 311, 339], "q = (1/2, 0, 1/2)": [56, 82, 151, 214, 254, 266, 289, 305, 337]}, "dispersion_cm-1": {"(ζ, 0, 0)": {"ζ = 0": [0, 0, 0, 156, 263, 263, 308, 316, 334], "ζ = 3/8*": [54, 78, 141, 207, 256, 260, 290, 314, 335], "ζ = 3/4": [46, 64, 112, 195, 255, 256, 305, 308, 325], "ζ = 9/8*": [39, 40, 71, 171, 250, 260, 263, 323, 328], "ζ = 3/2": [55, 81, 152, 216, 251, 262, 280, 311, 339]}, "(ζ, ζ, 0)": {"ζ = 0": [0, 0, 0, 156, 263, 263, 308, 316, 334], "ζ = 1/6*": [44, 77, 122, 215, 255, 257, 300, 317, 323], "ζ = 1/4": [53, 107, 146, 244, 252, 261, 300, 307, 327], "ζ = 1/3*": [52, 138, 138, 249, 256, 260, 304, 304, 332], "ζ = 1/2": [55, 81, 152, 216, 251, 262, 280, 311, 339]}, "(0, 0, ζ)": {"ζ = 0": [0, 0, 0, 156, 156, 263, 263, 328, 334], "ζ = 3/8*": [5, 5, 16, 157, 157, 263, 263, 328, 334], "ζ = 3/4*": [10, 10, 30, 158, 158, 263, 263, 327, 334], "ζ = 9/8*": [14, 14, 40, 159, 159, 262, 262, 327, 333], "ζ = 3/2": [15, 15, 43, 160, 160, 262, 262, 327, 333]}}, "density_of_states": {"bin_width_cm-1": 20, "percent_of_modes": [0, 2, 11, 4, 4, 3, 3, 5, 1, 2, 4, 3, 20, 5, 8, 12, 13]}, "mean_frequency_cm-1": 213, "mean_frequency_by_element_cm-1": {"Hf": 111, "S": 264}, "debye_temperature_of_the_mean_frequency_K": 409, "widest_gap_cm-1": 0, "zero_point_energy_meV_per_atom": 39.6, "vibrational_free_energy_meV_per_atom": {"50 K": 39, "100 K": 35, "200 K": 19, "298 K": -7, "600 K": -129, "1000 K": -349}, "vibrational_entropy_J_per_K_mol_atoms": {"50 K": 3.8, "100 K": 9.9, "200 K": 21.3, "298 K": 29.9, "600 K": 46.4, "1000 K": 58.9}, "isochoric_heat_capacity_J_per_K_mol_atoms": {"50 K": 5.7, "100 K": 12.5, "200 K": 20.1, "298 K": 22.5, "600 K": 24.3, "1000 K": 24.7}, "isochoric_specific_heat_at_298_K_J_per_g_K": 0.278, "mean_on_site_force_constant_N_per_m": {"Hf": 189, "S": 139}, "rms_displacement_along_one_axis_at_298_K_Å": {"Hf": 0.101, "S": 0.096}, "rms_displacement_along_one_axis_at_0_K_Å": {"Hf": 0.035, "S": 0.049}, "rms_displacement_by_axis_at_298_K_Å": {"Hf": {"c": 0.134, "perpendicular to c": 0.078}, "S": {"c": 0.109, "perpendicular to c": 0.09}}}, "measured": ["Measured on HfS2 (1T, P-3m1): highest zone-centre phonon 337.4 cm⁻¹ (single crystal, 300 K, Raman scattering).", "Measured on HfS2 (1T, P-3m1): highest zone-centre phonon 340.2 cm⁻¹ (300 K, Raman scattering)."], "structure": {"cell": {"a": 3.633, "c": 18.021}, "sites": [["Hf", "3a", 0, 0, 0], ["S", "6c", 0, 0, 0.2536]], "relaxed_in": "r²SCAN+rVV10", "starting_structure": "a calculated one from the Alexandria database"}, "ground_state": {"method": "r²SCAN+rVV10", "program": "our DFT code", "energy_above_hull_meV_per_atom": 7, "magnetic_order": "none"}, "repeats": [{"of": "harmonic phonons", "report": ["VASP repeated the harmonic phonons with r²SCAN+rVV10, on our DFT code's structure, at all its wavevectors. The Born charges and ε∞ are our DFT code's.", "Stability of the harmonic phonons in r²SCAN+rVV10: no mode is imaginary at the wavevectors that were calculated, and the interpolation finds none between them, though it can miss a weak instability to a uniform strain.", "At Γ the optical modes are at 157 (×2), 263 (×2), 310 and 336 cm⁻¹. That is without the field of a longitudinal wave, which raises no mode above the highest. The whole spectrum's top is 341 cm⁻¹.", "On the zone's boundary, where a wave doubles the cell, the lowest mode at each point is 15 cm⁻¹ at q = (0, 0, 3/2), 55 cm⁻¹ at q = (0, 1/2, 1) and 57 cm⁻¹ at q = (1/2, 0, 1/2). The softest has 75% of its kinetic energy on Hf and 25% on S, and moves the atoms mostly perpendicular to c. Here q is in the reciprocal axes of the conventional cell.", "The spectrum has no gap wider than 6 cm⁻¹.", "The mean frequency is 214 cm⁻¹. By element it is 112 for Hf and 265 for S. At 298 K the root-mean-square displacement along one axis, averaged over all directions, is 0.100 Å for Hf and 0.096 Å for S.", "The zero-point energy is 39.8 meV per atom, and the vibrational free energy, with it, is −7 meV per atom at 298 K, −129 at 600 K and −348 at 1000 K. At 298 K the entropy is 29.8 and the heat capacity at constant volume 22.5 J/(K·mol of atoms), which is 90% of 3R. These leave out anharmonicity and thermal expansion.", "For this check both codes moved the atoms by about 0.025 Å, and not the first run's 0.003, so our test by energy that the electrons kept their state is looser. VASP's energy at rest isn't tested, since the codes' energies can't be compared.", "VASP repeated the forces on our DFT code's structure."], "run_times": {"this_calculation": ["Our DFT code, r²SCAN+rVV10 single point, 14 runs: from 22 s (3 atoms, 512 k-points) to 47 s (6 atoms, 256 k-points) on 4 vCPUs (Intel Xeon), summing to 8.7 min.", "Our DFT code, r²SCAN+rVV10 single point, 12 runs (12 atoms, 128 k-points): 8 to 24 s each on 16 vCPUs, summing to 3.2 min.", "phonopy, phonon spectrum and thermal properties from given force constants (3 atoms): 2 s on 4 vCPUs (AMD EPYC)."]}}], "notes_on_the_results": {"notes": ["The optical frequencies at Γ are without the shift of the longitudinal modes, which takes none above the highest.", "The zone's boundary is listed only where a wave doubles the cell. The softest mode there has 75% of its kinetic energy on Hf and 25% on S, and moves the atoms mostly perpendicular to c.", "The spectrum has no gap wider than 6 cm⁻¹.", "The remaining notes are on the crystal's structure and ground state.", "The crystal lies 7 meV per atom above another structure of this formula, in space group P-3m1."]}, "run_times": {"this_property": ["Our DFT code, r²SCAN+rVV10 single point, 15 runs: from 6 s (3 atoms, 512 k-points) to 25 s (6 atoms, 256 k-points) on 4 vCPUs (AMD EPYC), summing to 4.3 min.", "Our DFT code, r²SCAN+rVV10 single point, 12 runs (12 atoms, 128 k-points): 11 to 17 s each on 16 vCPUs (AMD EPYC), summing to 2.9 min.", "Our DFT code, r²SCAN DFPT permittivity and Born charges with their ground state (3 atoms, 242 k-points, further k-points of its own for the field's response): 16 s on 4 vCPUs (AMD EPYC).", "phonopy, phonon spectrum and thermal properties from given force constants (3 atoms): 2 s on 4 vCPUs (AMD EPYC).", "phonopy, phonon density of states from given force constants (3 atoms): 1 s on 4 vCPUs (AMD EPYC).", "phonopy, phonon dispersion from given force constants (3 atoms): 1 s on 4 vCPUs (AMD EPYC).", "Together these used 65 vCPU-minutes."]}}